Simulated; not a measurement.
{"formula": "SrCr2B6", "space_group": "Immm", "property": "magnetocrystalline anisotropy and orbital moments", "method": {"name": "r²SCAN with spin–orbit coupling, in the projected form, by second variation, summed by tetrahedra", "program": "dft", "known_error": "On 20 ferromagnetic metals in our tests, given their measured structures and orders, it had the measured easy direction for 16 and the anisotropy constant within a factor of two for 10, but another order can reverse its sign. r²SCAN has no unique form for spins that can tilt. On 60 random magnets with small cells, in the DFT code but with smearing, older PAW data and coarser k-meshes, the spin–orbit part in its multicollinear form, which we trust less, differed from the projected form's by a median of 21%, and had the other sign for 6. In the projected form, second variation came within 10% of self-consistent runs for 56 of the 58 of those that had both."}, "notes": ["The anisotropy is for 0 K, and includes the dipolar energy. We haven't tested the orbital moments against measurements.", "The remaining notes are on the crystal's structure and ground state.", "r²SCAN puts the magnetic metals Cr, Fe and Co too low in energy beside many of their compounds, so one that has been made can seem unstable, most of all where that element is among its competing phases.", "r²SCAN can give a metal moments that are too large, or that the real one lacks, and can choose the wrong order."], "values": {"anisotropy_constant_MJ_per_m3": 0.059, "anisotropy_energy_meV_per_magnetic_atom": 0.016, "easy_axis": "[3 −2 0]", "hard_axis": "[1 0.31 0]", "direction_is_clear_of_the_k_point_error": true, "orbital_moments_μB": {"spins along [3 −2 0]": {"Cr": -0.009}, "spins along c": {"Cr": -0.007}}}, "structure": {"cell": {"a": 3.088, "b": 6.726, "c": 8.374}, "sites": [["Sr", "2a", 0, 0, 0], ["Cr", "4j", 0.5, 0, 0.3445], ["B", "4h", 0, 0.1338, 0.5], ["B", "8l", 0, 0.2316, 0.3011]], "relaxed_in": "r²SCAN", "starting_structure": "a calculated one from the Alexandria database"}, "ground_state": {"method": "r²SCAN", "program": "dft", "energy_above_hull_meV_per_atom": 86, "magnetic_order": "antiferromagnetic"}, "notes_on_the_results": {"notes": ["In the calculated order, spins are opposed in all of the Cr–Cr pairs at 2.60 Å and in all at 3.09 Å. The real crystal's pattern can be another.", "Spin–orbit coupling is added to the collinear state by second variation. In r²SCAN the spin moments within atomic spheres are Cr ±1.28 μB.", "The easiest direction is [3 −2 0]. Spins along c cost 0.0161 meV per magnetic atom more, and along [1 0.31 0], the hardest, 0.0410. The barrier between the first two is K = 0.059 MJ/m³, to within about 0.005 from the k-points and how they are summed. The order has less symmetry than the crystal, and this is for the domain whose spins are reversed by the shortest step along [1 −1 1] and kept by that along [111].", "In meV per magnetic atom, the energy along c less that along [3 −2 0] is made of +0.0083 from spin–orbit coupling in second variation with smearing, +0.0020 from removing the smearing and +0.0058 from the dipolar fields between the atoms (without a sample's shape). Half the change in each element's spin–orbit energy is Sr −0.0058, Cr +0.0142, B +0.0001. That splits what two elements cause together equally between them, and would add up to the first part if second order were exact.", "Orbital moments are means over a site's atoms, projected on orthogonalised (Löwdin) atomic orbitals, in second variation, and positive where parallel to the atom's spin.", "The dipolar part is summed over the spin density of the run without spin–orbit coupling. It leaves out each atom's field on itself, taking an atom to be all the points that lie nearest to it. With touching spheres as the atoms, it would be +0.0039 meV per magnetic atom, in place of +0.0058.", "In its projected form, r²SCAN sees the spin density only along the direction that is being tested, so a tilt of the spins away from that direction has no exchange field.", "The finest k-mesh has 1,960 points. The directions' energies are summed on it by tetrahedra, which have no smearing but converge more slowly with the k-mesh. The density, the spin and orbital moments and the elements' shares have a Gaussian smearing of 0.1 eV. The PAW data and the cutoff, of 528 eV, are the defaults of the DFT code."]}, "run_times": {"this_property": ["r²SCAN single point (18 atoms, 245 k-points, spin-polarised): 44 s on 4 vCPUs (Intel Xeon).", "NumPy and SciPy, dipolar sum over the spin density: 12 s on 4 vCPUs (Intel Xeon).", "r²SCAN single point with force-theorem magnetic anisotropy, continued from the converged state (18 atoms, 245 k-points, 1,960-point k-mesh for the non-self-consistent bands, spin-polarised): 17 min on 4 vCPUs (Intel Xeon).", "Together these used 72 vCPU-minutes."]}}